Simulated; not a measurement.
{"formula": "MnFeSi2O6", "space_group": "C2/c", "property": "band gap", "method": {"name": "HSE06, without phonons or spin–orbit coupling", "program": "dft", "known_error": "In our tests on 44 magnetic insulators of 3d metals, HSE06 missed the measured gap, mostly an edge of absorption, by 0.7 eV on average, and was usually too wide."}, "notes": ["Excitations within a partly filled d shell can absorb light far below this gap.", "Coordinates of k are in the reciprocal axes of the conventional cell.", "The remaining notes are on the crystal's structure and ground state.", "r²SCAN+U can choose the wrong magnetic order, or give one to a crystal that really has none."], "caution": "The crystal's structure or ground state is in some doubt; see the notes after the results.", "values": {"band_gap_eV": 3.75, "gap_type": "indirect", "valence_top_at": "zone-boundary point k = (0, 1, 0)", "conduction_bottom_at": "Γ", "least_direct_gap_eV": 3.8, "least_direct_gap_at": "Γ", "sizes_of_the_largest_moments_within_atomic_spheres_μB": {"Mn": 4.24, "Fe": 3.33}}, "structure": {"cell": {"a": 9.852, "b": 9.311, "c": 5.318, "beta": 109.41}, "sites": [["Mn", "4e", 0, 0.1013, 0.25], ["Fe", "4e", 0, 0.7487, 0.25], ["Si", "8f", 0.1992, 0.4157, 0.2313], ["O", "8f", 0.1213, 0.2646, 0.1258], ["O", "8f", 0.1261, 0.0875, 0.6613], ["O", "8f", 0.1464, 0.5265, 0.9754]], "relaxed_in": "r²SCAN+U (U = 1.7 eV on Mn and 2.5 eV on Fe)", "starting_structure": "a calculated one from the Alexandria database"}, "ground_state": {"method": "r²SCAN+U", "program": "dft", "energy_above_hull_meV_per_atom": 3, "band_gap_eV": 3.04, "magnetic_order": "antiferromagnetic"}, "notes_on_the_results": {"notes": ["The remaining notes are on the crystal's structure and ground state.", "The crystal's relaxation moved far from the starting structure."]}, "run_times": {"this_property": ["HSE06 single point with band energies (20 atoms, 24 k-points, bands at 3 k-points, spin-polarised): 63 s on 16 vCPUs (AMD EPYC)."]}}